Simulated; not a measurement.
{"formula": "PdV4S8", "space_group": "I-4m2", "property": "electric field gradients and quadrupole couplings", "method": {"name": "r²SCAN", "program": "dft", "known_error": "In our tests on 74 crystals, none a known magnet or with a U, 83 quadrupole couplings lay typically 10% from the measured ones, but small ones can be far off, and in four salts with nearly degenerate d orbitals Fe's Mössbauer splittings were mostly 1.6 to 3 times too large."}, "notes": ["The gradients are for atoms at rest. Vzz is the tensor's principal value of largest size. A coupling is the size of eQVzz/h, for the isotope's tabulated quadrupole moment Q (Stone, IAEA, INDC(NDS)-0833, 2021). A site's number counts its element's sites in the structure's order.", "The gradients are those of the magnetic state, whose order, uneven filling of the orbitals or slight distortion can give a site a gradient or an asymmetry that the structure's symmetry forbids. Where it makes a site's atoms differ, the largest is given. An NQR line leaves out the hyperfine field of that order, which would split it.", "The remaining notes are on the crystal's structure and ground state.", "Without a U, r²SCAN can turn an insulating sulfide or selenide with moments into a metal, as r²SCAN did GaV₄S₈ in our tests, though most such metals had no gap in HSE06 either.", "r²SCAN can give a metal moments that are too large, or that the real one lacks, and can choose the wrong order."], "caution": "Some of these results are doubtful; see the notes after them.", "structure": {"cell": {"a": 7.156, "c": 8.977}, "sites": [["Pd", "2a", 0, 0, 0], ["V", "8i", 0.2202, 0, 0.3852], ["S", "8i", 0.2371, 0, 0.642], ["S", "8i", 0.2915, 0, 0.1154]], "relaxed_in": "r²SCAN", "starting_structure": "a calculated one from the Alexandria database"}, "values": {"sites": {"Pd": {"Vzz_1e21_V_per_m2": null}, "V": {"Vzz_1e21_V_per_m2": 0.76, "asymmetry": 0.88, "Vzz_axis": "at right angles to c", "isotope": "51V", "quadrupole_coupling_size_MHz": 0.954, "highest_NQR_line_MHz": 0.188}, "S1": {"Vzz_1e21_V_per_m2": -3.7, "asymmetry": 0.08, "isotope": "33S", "quadrupole_coupling_size_MHz": 6.21, "highest_NQR_line_MHz": 3.11}, "S2": {"Vzz_1e21_V_per_m2": 5.9, "asymmetry": 0.16, "isotope": "33S", "quadrupole_coupling_size_MHz": 9.91, "highest_NQR_line_MHz": 4.97}}}, "ground_state": {"method": "r²SCAN", "program": "dft", "energy_above_hull_meV_per_atom": 60, "magnetic_order": "ferromagnetic", "kind_of_order_is_decided_in_this_method": false}, "notes_on_the_results": {"notes": ["In 10²¹ V/m², Vzz comes out as −5.39 (asymmetry 0.00) at Pd. That isn't given as a value, since it's what is left of large parts that cancel, on which our codes have disagreed.", "By Löwdin's projections, V's d orbitals hold 3.69 electrons, and dxy + dx²−y² − (dxz + dyz)/2 − dz² is +0.04, with z along the axis of Vzz. These counts move charge from anions to cations, so they compare only between sites with like neighbours, and to about 0.03 electron. A positive imbalance makes Vzz more positive, but uneven p orbitals, which aren't counted, often outweigh it.", "At S1 and S2, a coarser mesh of k-points may change the gradient by up to a quarter, or by 0.04 × 10²¹ V/m² where it is small.", "Where the asymmetry is near 1, Vzz's sign and axis say little.", "The remaining notes are on the crystal's structure and ground state.", "The starting structure has space group F-43m with 13 atoms in the primitive cell.", "Another structure of this formula, one built by analogy in space group P-1, lies 29 meV per atom below the crystal.", "The search for the ground state also went on from the structure and moments of another calculation of this crystal, which had ended lower than its usual starts, and whose times aren't counted here. That calculation began from its own structure, in space group I-4m2, which may have been a measured one."]}, "run_times": {"this_property": ["r²SCAN single point with electric field gradients, 2 runs (13 atoms, spin-polarised): 2.2 min (384 k-points) and 5.4 min (10×10×10 k-mesh) on 4 vCPUs (Intel Xeon).", "r²SCAN single point (13 atoms, 384 k-points, spin-polarised): 2.5 min on 4 vCPUs (Intel Xeon).", "Together these used 40 vCPU-minutes."]}}